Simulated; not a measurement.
{"material": "Fm-3m VN(100) on Pa-3 PdAs₂(100)", "family": "joints between two conductors", "design": {"substrate": "PdAs2", "film": "VN", "fit": 1}, "method": "One abrupt interface between two stoichiometric slabs in vacuum, at 0 K, with the film strained to the substrate. Indices are on the axes of each space group's standard setting. Each crystal was relaxed beforehand in r²SCAN+rVV10 in VASP. The learned potential PET-MAD ranked its faces and endings, and with D3 chose the arrangement, and but for magnetic metals and some other magnets set the film's thinning and inner displacements and each slab's far face, which DFT holds as they are. r²SCAN+rVV10 in our DFT code (PAW, 480 eV, dipole correction) relaxed up to 6 Å on each side of the interface, and the same atoms of each slab alone, for up to three pairs of endings. The values are those of the pair with the highest work of separation less the cost of its two cuts, which is the potential's less what the bare slabs gain in DFT.", "check_against_measurements": {"summary": "The works were compared with published values for 30 pairs. The 6 pairs of solid elements, whose values rest on estimated surface energies, were 0.27 J/m² off (root mean square), but the 24 of a metal on a carbide, nitride or boride, mostly measured as liquid drops and then raised by 28% (the median by which the solid metals' calculated surface energies exceed their liquids' measured surface tensions), were 1.3 J/m² too high on average, and their differences hardly beat predicting none (1.15 against 1.26 J/m²). The work functions of 41 faces, nearly all of elements, were 0.31 eV off, and 0.11 eV too low on average. Works between other compounds, and the distance, are unchecked. About a fifth of the library was added after this comparison: most of its magnets, ordered alloys and semimetals, every crystal of over 24 atoms, and those with Pr, Nd or a noble gas.", "properties": {"work of separation": {"bar": "missed, with an error in a change of 1.18 J/m², against a bar of 0.45 and 1.44 for predicting no change", "least_change_taken_as_resolved": "1.45 J/m²"}, "contact potential": {"bar": "missed, with an error in a change of 0.41 eV, against a bar of 0.30 and 0.82 for predicting no change", "least_change_taken_as_resolved": "0.45 eV"}}}, "warnings": ["VN is taken to have no magnetic order, and so has no spin here, whether or not r²SCAN would give it a moment.", "Nothing tests how far the two crystals would react in time, or whether this interface could be grown. Other faces, endings or oxygen contents can give very different values."], "substrate": {"formula": "PdAs2", "space_group": "Pa-3", "lattice_lengths_A": [6.01, 6.01, 6.01], "face": "(100)", "cells_in_the_ending": 1, "outer_planes_before_relaxing": "As₂, Pd₂ at 0.7 Å, As₂ at 1.4 Å", "on_the_relaxed_bare_face": "each element's outermost atom lies at a depth of 0.0 Å for As and 0.8 Å for Pd", "bare_work_function_eV": 5.16}, "film": {"formula": "VN", "space_group": "Fm-3m", "lattice_lengths_A": [4.099, 4.099, 4.099], "face": "(100)", "cells_in_the_ending": 1, "outer_planes_before_relaxing": "VN, VN at 2.0 Å", "on_the_relaxed_bare_face": "each element's outermost atom lies at a depth of 0.0 Å for N and 0.3 Å for V", "note": "The lattice lengths are the unstrained crystal's, and the bare levels the strained film's.", "bare_work_function_eV": 3.55}, "fit": "4 cells of VN(100) on 1 of PdAs₂(100), with [01-1] along [010], in 36.1 Å² and 72 atoms; the film is strained by +3.7% and +3.7% in the plane and −1.8% along its normal", "values": {"work_of_separation_J_per_m2": 1.42, "shortest_distance_across_A": 2.53, "contact_potential_eV": -1.61}, "standard_errors": {}, "definitions": {"work_of_separation_J_per_m2": "The energy to part the interface into two relaxed slabs, with the film still strained.", "shortest_distance_across_A": "The shortest distance between an atom of the substrate and one of the film.", "contact_potential_eV": "The film's work function less the substrate's, on the bare faces that join."}, "search": ["the learned potential PET-MAD, with D3's dispersion, relaxed 32 placings, and has a work of separation of 1.84 J/m² for this one", "PdAs₂ ends, before relaxing and in one cell of its face, in As₂, Pd₂ at 0.7 Å, As₂ at 1.4 Å", "VN ends, before relaxing and in one cell of its face, in VN, VN at 2.0 Å"], "other_endings": [], "bonding": "shortest distance across 2.53 Å (V–As, the film's atom first); contacts within 1.17 times their covalent radii and 0.7 Å of both atoms' shortest: V–As 5.5 per nm² at 2.53–2.56 Å, V–Pd 5.5 per nm² at 3.04–3.27 Å", "structure": {"cell_A": [[6.01, 0.0, 0.0], [0.0, 6.01, 0.0], [0.0, 0.0, 35.84]], "symbols": "As As Pd Pd As As As As Pd Pd As As As As Pd Pd As As As As Pd Pd As As V N V N V N V N V N V N V N V N V N V N V N V N V N V N V N V N V N V N V N V N V N V N V N V N", "substrate_atoms": 24, "positions_from_the_learned_potential_A": [[3.78, 3.87, 6.57], [5.23, 0.87, 6.57], [5.96, 3.07, 7.32], [3.05, 0.06, 7.32], [2.32, 2.39, 7.8], [0.68, 5.4, 7.8], [3.71, 5.3, 9.56], [5.3, 2.3, 9.55], [0.01, 6.0, 10.23], [3.0, 3.0, 10.22], [2.3, 0.7, 10.91], [0.71, 3.71, 10.91], [3.7, 3.7, 12.54], [5.31, 0.7, 12.54], [6.0, 3.0, 13.23], [3.02, 6.0, 13.22], [2.3, 2.3, 13.9], [0.71, 5.3, 13.89], [3.74, 5.34, 15.59], [5.28, 2.34, 15.6], [0.04, 0.06, 16.17], [2.97, 3.06, 16.17], [2.33, 0.78, 16.87], [0.69, 3.8, 16.87], [1.5, 2.01, 29.06], [3.01, 3.51, 29.27], [0.0, 3.51, 27.26], [1.5, 2.01, 27.2], [1.49, 2.0, 25.19], [6.0, 3.51, 25.19], [0.0, 3.31, 23.22], [1.57, 2.0, 23.22], [1.25, 2.02, 21.23], [0.01, 3.58, 21.21], [5.9, 3.46, 19.28], [1.39, 2.0, 19.29], [4.5, 2.01, 29.06], [0.0, 3.51, 29.27], [3.01, 3.51, 27.26], [4.51, 2.01, 27.2], [4.5, 2.0, 25.19], [3.0, 3.51, 25.19], [3.01, 3.7, 23.22], [4.44, 2.01, 23.2], [4.61, 2.05, 21.16], [3.0, 3.43, 21.2], [3.18, 3.56, 19.3], [4.49, 2.02, 19.12], [1.5, 5.01, 29.06], [3.01, 0.51, 29.27], [0.0, 0.51, 27.26], [1.5, 5.02, 27.2], [1.49, 5.01, 25.19], [6.0, 0.5, 25.19], [6.0, 0.69, 23.21], [1.43, 5.02, 23.22], [1.76, 4.99, 21.24], [5.99, 0.46, 21.18], [5.92, 0.73, 19.3], [1.61, 4.98, 19.29], [4.5, 5.01, 29.06], [0.0, 0.51, 29.27], [3.01, 0.51, 27.26], [4.51, 5.02, 27.2], [4.5, 5.01, 25.19], [3.0, 0.5, 25.19], [3.02, 0.31, 23.21], [4.57, 5.01, 23.2], [4.42, 4.98, 21.16], [3.02, 0.55, 21.2], [3.03, 0.26, 19.28], [4.53, 5.03, 19.11]], "relaxed_positions_A": [[3.78, 3.87, 6.57], [5.23, 0.87, 6.57], [5.96, 3.07, 7.32], [3.05, 0.06, 7.32], [2.32, 2.39, 7.8], [0.68, 5.4, 7.8], [3.71, 5.3, 9.56], [5.3, 2.3, 9.55], [0.01, 6.0, 10.23], [3.0, 3.0, 10.22], [2.3, 0.7, 10.91], [0.71, 3.71, 10.91], [3.69, 3.7, 12.54], [5.33, 0.7, 12.54], [6.0, 3.0, 13.22], [3.02, 6.01, 13.21], [2.31, 2.3, 13.89], [0.72, 5.29, 13.88], [3.76, 5.42, 15.57], [5.3, 2.42, 15.61], [0.06, 0.14, 16.15], [3.01, 3.15, 16.19], [2.35, 0.88, 16.85], [0.75, 3.91, 16.81], [1.48, 2.25, 29.05], [2.98, 3.75, 29.27], [-0.02, 3.75, 27.26], [1.48, 2.25, 27.19], [1.47, 2.24, 25.19], [5.98, 3.75, 25.19], [-0.02, 3.51, 23.21], [1.57, 2.23, 23.23], [1.3, 2.31, 21.28], [-0.03, 3.82, 21.16], [6.01, 4.18, 19.21], [1.45, 2.23, 19.26], [4.48, 2.25, 29.05], [-0.02, 3.75, 29.27], [2.99, 3.75, 27.26], [4.49, 2.25, 27.19], [4.48, 2.24, 25.19], [2.97, 3.75, 25.19], [2.98, 3.96, 23.2], [4.4, 2.23, 23.21], [4.62, 2.31, 21.23], [2.98, 3.65, 21.15], [2.99, 3.31, 19.23], [4.48, 2.21, 19.16], [1.48, 5.25, 29.05], [2.98, 0.75, 29.27], [-0.02, 0.75, 27.26], [1.48, 5.26, 27.19], [1.47, 5.25, 25.19], [5.98, 0.74, 25.19], [5.99, 0.94, 23.17], [1.38, 5.25, 23.23], [1.65, 5.17, 21.28], [5.98, 0.74, 21.21], [5.96, 0.94, 19.32], [1.5, 5.28, 19.25], [4.48, 5.25, 29.05], [-0.02, 0.75, 29.27], [2.99, 0.75, 27.26], [4.49, 5.26, 27.19], [4.48, 5.25, 25.19], [2.97, 0.74, 25.19], [2.97, 0.52, 23.18], [4.57, 5.25, 23.22], [4.33, 5.17, 21.25], [2.99, 0.73, 21.22], [2.98, 0.47, 19.29], [4.48, 5.27, 19.16]], "largest_force_eV_per_A": 0.048}, "run_times": ["structure search with the learned potential PET-MAD and D3 (72 atoms): 157 s on 16 vCPUs (AMD EPYC).", "r²SCAN+rVV10 relaxation of a slab in our DFT code, 3 runs (24 to 72 atoms): 42 to 369 s each on 16 vCPUs (AMD EPYC, Intel Xeon).", "r²SCAN+rVV10 single point of a slab in our DFT code, 3 runs (24 to 72 atoms): 29 to 197 s each on 16 vCPUs (AMD EPYC, Intel Xeon)."]}